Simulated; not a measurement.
{"formula": "Hf3PdPt2ZnIn2", "space_group": "Amm2", "property": "orbital make-up of the electronic states", "method": {"name": "r²SCAN, with Löwdin's projections of the states", "program": "our DFT code", "known_error": "In our tests on 61 crystals, our DFT code and VASP agreed within 0.05 eV on a centre and 1 point on a share nine times in ten, but another choice of orbitals often changes a share by 10 to 60% of itself, and typically moves a centre by 0.1 eV, or by 0.3 for an early metal's d and 0.7 for a metal's p."}, "notes": ["Our DFT code projects the states on free atoms' orbitals, made orthogonal by Löwdin's method, and our own script averages over energy, so counts and shares are approximate.", "A shell's centre is the mean energy of the middle 80% of its filled states, over all its element's atoms, and its marks are the means around their 10% and 90% points. Its count includes its share of the bonds, so a formally empty shell has one too.", "In our tests against measurement (in arXiv:1505.05245 and arXiv:2007.11150), r²SCAN put the d states of Zn and Cd 1.6 to 3.2 eV too high.", "Energies are from the Fermi level, and states are counted down to −12 eV, or −17 for Hf 5d, Zn 3d, In 5s and In 5p. A shell may have gaps between its marks, so its centre is a mean and needn't be a level. Weight in a distant band can pull a mark far out, and the centre too.", "Densities of states are of both spins, and are converged to about 5%, except beside narrow peaks and in dips. Those at the Fermi level are averaged over about 0.1 eV, so beside a steep edge they take in its tail.", "The rest of the states lies in shells that aren't named, such as most elements' outer s, or in no orbital, as between the atoms. Most metals' empty p shells aren't projected on, so their neighbours' counts and shares take in part of that weight.", "These states are calculated without spin–orbit coupling, which would split Hf 5d, In 5p and Pt 5d."], "structure": {"cell": {"a": 3.432, "b": 12.951, "c": 7.441}, "sites": [["Hf", "2a", 0, 0, 0], ["Hf", "4d", 0, 0.1911, 0.3752], ["Pd", "2a", 0, 0, 0.5635], ["Pt", "4e", 0.5, 0.1654, 0.0887], ["Zn", "2b", 0.5, 0, 0.3083], ["In", "4e", 0.5, 0.1319, 0.719]], "relaxed_in": "r²SCAN", "starting_structure": "a calculated one from the Open Quantum Materials Database"}, "values": {"filled_shells": {"Hf 5d": {"electrons_per_atom": 3.0, "centre_eV": -2.78, "lower_mark_eV": -6.1, "upper_mark_eV": -0.4}, "Pd 4d": {"electrons_per_atom": 9.3, "centre_eV": -3.75, "lower_mark_eV": -5.2, "upper_mark_eV": -2.4}, "Pt 5d": {"electrons_per_atom": 8.8, "centre_eV": -4.17, "lower_mark_eV": -5.4, "upper_mark_eV": -2.7}, "Zn 3d": {"electrons_per_atom": 9.9, "centre_eV": -7.37, "lower_mark_eV": -7.5, "upper_mark_eV": -6.7}, "In 5s": {"electrons_per_atom": 1.1, "centre_eV": -6.47, "lower_mark_eV": -8.8, "upper_mark_eV": -2.1}, "In 5p": {"electrons_per_atom": 2.5, "centre_eV": -3.18, "lower_mark_eV": -6.9, "upper_mark_eV": -0.6}}, "states_at_the_fermi_level_per_eV_per_atom": 0.23, "mean_states_per_eV_per_atom_in_ranges_from_the_fermi_level": {"−1.5 to 0 eV": 0.54, "−0.3 to 0 eV": 0.39, "0 to 0.3 eV": 0.21, "0 to 1.5 eV": 0.48}, "shares_at_the_fermi_level_percent": {"Hf 5d": 52, "In 5p": 15, "Pt 5d": 11, "Pd 4d": 4, "In 5s": 1, "the rest": 16}, "states_at_the_fermi_level_per_eV_per_atom_of_its_element": {"Hf 5d": 0.35, "Pd 4d": 0.081, "Pt 5d": 0.11, "Zn 3d": 0.004, "In 5s": 0.014, "In 5p": 0.15}}, "ground_state": {"method": "r²SCAN", "program": "our DFT code", "energy_above_hull_meV_per_atom": 0, "magnetic_order": "none"}, "notes_on_the_results": {"notes": ["Within 1.5 eV of the Fermi level the density of states, per eV and atom and averaged over about 0.1 eV, is highest (0.89) at +1.45 eV. Within 1.5 eV of the Fermi level it is lowest (0.21) at +0.10 eV."]}, "run_times": {"this_property": ["Our DFT code, r²SCAN single point with density of states (9 atoms, 360 k-points, 1,900-point k-mesh for the density of states): 63 s on 16 vCPUs (AMD EPYC)."]}}